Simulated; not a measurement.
{"formula": "BaHo2NiO5", "space_group": "Immm", "property": "effective masses", "method": {"name": "r²SCAN+U without spin–orbit coupling or phonons, as the bare bands' conductivity masses, averaged over each edge's carriers at 300 K", "program": "Our DFT code and BoltzTraP2 26.3.1", "known_error": "We have no test on magnets, whose masses depend strongly on the functional and the U."}, "notes": ["A carrier's mass is the harmonic mean over directions.", "The distance to the next band is the least at one k-point, among the states within 0.1 eV of the edge.", "Real 4f levels, which are left out, can lie within the gap, and then take the place of a band edge.", "The moments are held in their order, which a real crystal may have lost at 300 K. Another order, even of nearly the same energy, can halve or double a heavy mass.", "These masses can depend strongly on the U, and with the same U two codes differed by a quarter in one of our tests. Real carriers in such a crystal may hop as small polarons, which are left out.", "The remaining notes are on the crystal's structure and ground state.", "Ho is calculated as trivalent, with its 4f electrons held in the core, so their moment and levels are left out. Its PAW file is pslibrary's, regenerated with an added f projector that was set by agreement with VASP.", "In our tests on oxides of divalent Mn or Ni, the gap in r²SCAN with a U was mostly too narrow, by up to 1.8 eV.", "r²SCAN+U can choose the wrong magnetic order, or give one to a crystal that really has none."], "structure": {"cell": {"a": 3.756, "b": 5.73, "c": 11.287}, "sites": [["Ba", "2a", 0, 0, 0], ["Ho", "4j", 0.5, 0, 0.297], ["Ni", "2c", 0.5, 0.5, 0], ["O", "2d", 0.5, 0, 0.5], ["O", "8l", 0, 0.2398, 0.3497]], "relaxed_in": "r²SCAN+U (U = 2.4 eV on Ni)", "starting_structure": "a measured one from the Crystallography Open Database"}, "values": {"electron_mass_mₑ": 0.76, "electron_masses_by_direction_mₑ": {"along c": 0.56, "along a": 0.86, "along b": 0.98}, "electron_density_of_states_mass_mₑ": 0.76, "effective_density_of_conduction_states_at_300_K_per_cm3": 1.7e+19, "distance_to_the_next_conduction_band_of_its_spin_eV": 0.73, "hole_mass_mₑ": 1.6, "hole_masses_by_direction_mₑ": {"along a": 0.69, "along c": 2.9, "along b": 8.3}, "hole_density_of_states_mass_mₑ": 2.5, "effective_density_of_valence_states_at_300_K_per_cm3": 1e+20, "distance_to_the_next_valence_band_of_its_spin_eV": 0.36}, "ground_state": {"method": "r²SCAN+U", "program": "our DFT code", "energy_above_hull_meV_per_atom": 9, "magnetic_order_without_4f_moments": "antiferromagnetic"}, "notes_on_the_results": {"notes": ["The magnetic cell is twice as large as the crystal's primitive cell. That folds the bands, so the next band can be the same one, brought from another wavevector."]}, "run_times": {"this_property": ["Our DFT code, r²SCAN+U single point with band energies, 5 runs (18 atoms, 200 k-points, spin-polarised): from 29 s (bands at 72 k-points) to 76 s (bands at 320 k-points) on 16 vCPUs (AMD EPYC), summing to 4.1 min.", "BoltzTraP2, band interpolation and Boltzmann transport (18 atoms, 6 bands, 576 irreducible k-points): 8 s on 4 vCPUs (AMD EPYC).", "Together these used 66 vCPU-minutes."]}}